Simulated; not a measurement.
{"fragment": "CCHCHCHCC", "formula": "C6H3", "face": "Rh(211)", "about": "Part of a network of reactions for the thermal atomic layer deposition of Rh on itself. The slab was cut from the crystal at rev-vdW-DF2's lattice (a = 3.811 Å), and is 8.4 Å thick, with its lowest 50% of atoms held. It has (111) terraces three atoms wide, between (100) steps. In rev-vdW-DF2's tests of this slab with Cl, CO and an adatom, a finer k-mesh than the energies' moved an energy of adsorption by up to 0.02 eV (1.3%), a wider cell (where the site was the same) by 0.006 eV (0.4%), and more held layers by 0.03 eV (1.7%), where the percentages are of those energies' mean size. The clean slab has no moment in rev-vdW-DF2, but r²SCAN+rVV10 has a magnetic state that is 2 meV an atom lower, which isn't used.", "method": "Plane-wave PAW DFT. rev-vdW-DF2 made the structures and vibrations, from starts that learned potentials proposed, and r²SCAN+rVV10, optB88-vdW and RPBE are single points on those structures. optB88-vdW is close kin to rev-vdW-DF2, so their agreement shows little, and RPBE has no dispersion, so it binds large fragments too weakly. A star marks what is adsorbed. Each fragment is alone in its cell on a clean face, where a film that grows is crowded and rough. Energies are electronic, with no zero-point energy unless they say so. The slab is Rh72, with its lowest 36 atoms held, in a cell of 1.07 nm² by 25 Å, with a dipole correction. Its k-mesh is 2×2 shifted for structures and 3×3 for energies, which are extrapolated from a Gaussian smearing of 0.2 eV. Each energy had a search for lower electronic states. rev-vdW-DF2's also tested for a magnet, and the other methods have spin only where it found one. Free molecules and solids were relaxed in rev-vdW-DF2 too, in cells and meshes of their own, and each method has one cutoff for them and the slab. Atoms count as bonded within 1.22 times the sum of their covalent radii plus 0.1 Å, and hollows of different stacking aren't told apart. Wavenumbers are with the slab held still, so by the reduced mass the stretch of a bond to one of its atoms is too low, by up to about half where that atom is much the lighter.", "search": "The learned potential PET-MAD relaxed 112 starts, which were made by docking it at random sites. It then tried 96 changes to the lowest. Another learned potential relaxed 144 more starts. DFT relaxed 5 of the proposed structures.", "known_errors": ["Against 9 binding energies of H, O and small molecules on Ru, Rh and Ir, derived from measurements, the mean absolute error was 0.33 eV (29% of the mean size) in rev-vdW-DF2, 0.49 (43%) in r²SCAN+rVV10, 0.33 (29%) in optB88-vdW and 0.29 (25%) in RPBE. In rev-vdW-DF2, all of them were too strong. RPBE's error is mostly that of NH₃ and two alkanes, which it binds too weakly or not at all. In rev-vdW-DF2, 7 differences between them of over 0.2 eV (0.61 on average) were 25% off, and 100% had the right sign. So rev-vdW-DF2 missed our pass mark (0.2 eV and 25%, with differences under 50% off and 85% right in sign). Trends between faces are barely tested. No measured case had a halogen, a precursor or a large ligand, or was on Mo or a compound.", "A random 75 early fragments were searched again, about three times as hard and from another seed. In rev-vdW-DF2 that found a state over 0.1 eV lower (3% of a mean formation energy) in 6 of them, by at most 0.8 eV. The larger ones among them had had about 50 to 65 starts on PET-MAD, where later ones have 112."], "first_starts_that_became_something_else_on_PET-MAD": {"CCCHCHCC* + H*": 4, "cyclo[CCH(CC)CHCH]*": 1, "cyclo[C(C)CCHCHCH]*": 1, "CHCCHCHCC*": 1}, "formation_energy_eV": {"reaction": "6 CH4(g) → CCHCHCHCC* + 10.5 H2(g)", "rev-vdW-DF2": 5.54, "r²SCAN+rVV10": 6.1, "optB88-vdW": 5.78, "RPBE": 7.79, "range": "2.25 eV, 36% of their mean size (0.56 eV without RPBE)", "signs": "agree"}, "in_rev-vdW-DF2": {"bonded": "C to 3 Rh (×2); C to 2 Rh; C to 1 Rh (×3)", "bonds_to_the_slab_Å": {"C1–Rh(s)": [2.0, 2.01, 2.06], "C2–Rh(s)": [2.06, 2.19], "C3–Rh(s)": [2.13], "C5–Rh(s)": [2.39], "C7–Rh(s)": [2.27], "C9–Rh(s)": [1.98, 1.99, 2.04]}, "own_bonds_Å": {"C1–C2": 1.41, "C2–C3": 1.44, "C3–H4": 1.09, "C3–C5": 1.43, "C5–H6": 1.09, "C5–C7": 1.44, "C7–H8": 1.1, "C7–C9": 1.44}, "bader_charge_e": -0.82, "bader_charges_e": {"C1": -0.31, "C2": -0.2, "C3": -0.04, "H4": 0.06, "C5": -0.06, "H6": 0.05, "C7": -0.07, "H8": 0.07, "C9": -0.31}, "work_function_eV": {"clean": 5.15, "with_it": 4.6}, "d_band_centre_of_the_bonded_atoms_when_clean_eV": -1.77, "largest_move_of_a_slab_atom_Å": 0.2, "wavenumbers_cm-1": "181 200 286 318 373 389 400 437 451 493 536 624 738 778 808 858 912 966 1116 1180 1304 1341 1371 1395 2985 3042 3057", "poses_and_their_eV_above_it_on_the_structures_mesh": [["C to 3 Rh (×2); C to 2 Rh; C to 1 Rh (×3)", 0.0], ["C to 4 Rh; C to 2 Rh; C to 1 Rh (×3); C to 3 Rh", 0.12], ["C to 3 Rh (×2); C to 2 Rh; C to 1 Rh (×3)", 0.12], ["C to 4 Rh; C to 1 Rh; C to 3 Rh", 0.26], ["C to 3 Rh (×2); C to 2 Rh; C to 1 Rh", 0.77]], "structure_Å": "C1 0.00 0.00 0.11; C2 -0.68 -0.91 0.94; C3 -0.34 -1.87 1.96; H4 -1.07 -2.06 2.74; C5 0.85 -2.68 2.01; H6 0.87 -3.37 2.86; C7 2.08 -2.62 1.26; H8 2.98 -2.94 1.81; C9 2.33 -1.81 0.10; Rh(s) -1.17 0.60 -1.41; Rh(s) 0.97 -1.17 -1.28; Rh(s) 1.23 1.44 -0.53; Rh(s) -2.55 -1.08 0.08; Rh(s) -0.60 -2.94 0.13; Rh(s) 1.62 -4.50 0.07; Rh(s) 3.06 -2.87 -1.42; Rh(s) 3.42 -0.30 -0.57"}, "run_times": ["a search for a fragment's poses with the learned potential PET-MAD (81 atoms): 765 s on 16 vCPUs (AMD EPYC).", "relaxations with a learned potential, and not DFT (81 atoms): 45 s on one shared H100.", "rev-vdW-DF2 relaxation of a slab, 6 runs (72 to 81 atoms): 34 to 266 s each on 16 vCPUs (AMD EPYC, Intel Xeon).", "rev-vdW-DF2 single point on a slab, with a search for lower electronic states, 3 runs (72 to 81 atoms): 25 to 367 s each on 16 vCPUs (AMD EPYC).", "r²SCAN+rVV10 single point on a slab, with a search for lower electronic states, 2 runs (72 to 81 atoms): 122 to 437 s each on 16 vCPUs (AMD EPYC, Intel Xeon).", "optB88-vdW single point on a slab, with a search for lower electronic states, 2 runs (72 to 81 atoms): 38 to 72 s each on 16 vCPUs (AMD EPYC).", "RPBE single point on a slab, with a search for lower electronic states, 2 runs (72 to 81 atoms): 29 to 48 s each on 16 vCPUs (AMD EPYC).", "rev-vdW-DF2 force constants of an adsorbate by finite differences in the DFT code, 2 runs (81 atoms): 456 to 656 s each on 16 vCPUs (AMD EPYC)."]}